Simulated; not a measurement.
{"formula": "MgIn2Se4", "space_group": "P-1", "property": "orbital make-up of the electronic states", "method": {"name": "r²SCAN+rVV10, with Löwdin's projections of the states", "program": "our DFT code", "known_error": "In our tests on 61 crystals, our DFT code and VASP agreed within 0.05 eV on a centre and 1 point on a share nine times in ten, but another choice of orbitals often changes a share by 10 to 60% of itself, and typically moves a centre by 0.1 eV, or by 0.3 for an early metal's d and 0.7 for a metal's p."}, "notes": ["Our DFT code projects the states on free atoms' orbitals, made orthogonal by Löwdin's method, and our own script averages over energy, so counts and shares are approximate.", "A shell's centre is the mean energy of the middle 80% of its filled states, over all its element's atoms, and its marks are the means around their 10% and 90% points. Its count includes its share of the bonds, so a formally empty shell has one too.", "Energies are from the valence-band top, and states are counted down to −17 eV. A shell may have gaps between its marks, so its centre is a mean and needn't be a level. Weight in a distant band can pull a mark far out, and the centre too.", "The shares of the highest filled and the lowest empty state are means over any states that are degenerate with them. Those within 0.3 eV can differ, since a flatter band nearby can outweigh that state.", "The rest of the states lies in shells that aren't named, such as most elements' outer s, or in no orbital, as between the atoms. Most metals' empty p shells aren't projected on, so their neighbours' counts and shares take in part of that weight.", "These states are calculated without spin–orbit coupling, which would split In 5p and Se 4p.", "The remaining notes are on the crystal's structure and ground state.", "The gap in r²SCAN+rVV10 is typically 20 to 30% too narrow, by our tests."], "structure": {"cell": {"a": 7.057, "b": 8.151, "c": 13.489, "alpha": 81.2, "beta": 84.95, "gamma": 89.98}, "sites": [["Mg", "2i", 0.1322, 0.1986, 0.2014], ["Mg", "2i", 0.2491, 0.374, 0.499], ["In", "2i", 0.1393, 0.6992, 0.2029], ["In", "2i", 0.2393, 0.8762, 0.5002], ["In", "2i", 0.3706, 0.0465, 0.7993], ["In", "2i", 0.3702, 0.5559, 0.7954], ["Se", "2i", 0.0991, 0.6473, 0.395], ["Se", "2i", 0.1057, 0.1551, 0.3922], ["Se", "2i", 0.1842, 0.779, 0.8811], ["Se", "2i", 0.1861, 0.2811, 0.8799], ["Se", "2i", 0.3109, 0.9724, 0.1181], ["Se", "2i", 0.3127, 0.4677, 0.1198], ["Se", "2i", 0.3987, 0.598, 0.603], ["Se", "2i", 0.401, 0.1011, 0.6057]], "relaxed_in": "r²SCAN+rVV10", "starting_structure": "a calculated one from the Alexandria database"}, "values": {"filled_shells": {"In 5s": {"electrons_per_atom": 1.0, "centre_eV": -5.76, "lower_mark_eV": -12.4, "upper_mark_eV": -3.6}, "In 5p": {"electrons_per_atom": 1.6, "centre_eV": null, "lower_mark_eV": null, "upper_mark_eV": -1.4}, "Se 4p": {"electrons_per_atom": 4.7, "centre_eV": -1.91, "lower_mark_eV": -4.4, "upper_mark_eV": -0.5}}, "shares_within_0.3_eV_of_the_valence_band_top_percent": {"Se 4p": 97, "In 5p": 1, "the rest": 2}, "shares_within_0.3_eV_of_the_conduction_band_bottom_percent": {"In 5s": 42, "Se 4p": 29, "In 5p": 4, "the rest": 24}, "shares_of_the_highest_filled_state_percent": {"Se 4p": 98, "the rest": 2}, "shares_of_the_lowest_empty_state_percent": {"In 5s": 45, "Se 4p": 24, "In 5p": 3, "the rest": 28}}, "ground_state": {"method": "r²SCAN+rVV10", "program": "our DFT code", "energy_above_hull_meV_per_atom": 0, "magnetic_order": "none"}, "notes_on_the_results": {"notes": ["Part of In 5p lies far down, among the s bands, which pull its lower mark down to −12.3 eV, and can pull its centre too, which comes out at −5.01 eV, so neither is given as a value."]}, "run_times": {"this_property": ["Our DFT code, r²SCAN+rVV10 single point with density of states (28 atoms, 36 k-points, 280-point k-mesh for the density of states): 5.3 min on 16 vCPUs (Intel Xeon)."]}}